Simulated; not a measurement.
{"what": "The passage of one Au atom through monolayer GaSe with no defect.", "series": ["Metals through monolayer GaSe with no defect (the metal changes)", "Au through openings in monolayer GaSe (the opening changes)", "Au through sheets with no defect (the sheet changes)"], "method": "Plane-wave PAW DFT in our DFT code, with a smooth cutoff about 450 eV, Gaussian smearing of 0.01 eV, a dipole correction and a search for lower electronic states at each minimum and top. Structures, and every value that names no other method, are from r²SCAN+rVV10 on Γ alone, at its own lattice constant. The values of HSE06+rVV10, rev-vdW-DF2, RPBE are single points at those structures, and not their own minima or saddles. HSE06's rVV10 has our DFT code's own fitted damping. RPBE has no dispersion. Each value under energies includes the change that r²SCAN+rVV10 gave on a Γ-centred 3×3 k-mesh. The periodic cell is neutral, with one guest, and the sheet free-standing, with no substrate, metal film or field. Energies are static, with no zero-point or thermal terms, and with collinear spin and no spin–orbit coupling.", "search": "The learned potential PET-MAD-S 1.6 proposed the structures: it dropped the atom on up to ten spots of each face (or of one, where they're alike) and put it at 16 random places in the sheet, all within 2.8 Å of the cell's middle, and relaxed 5 ways through, of which 2 had their minima relaxed in DFT. The minima and tops given here were then relaxed in r²SCAN+rVV10, with every atom free and the cell fixed, the tops by a climbing elastic band. The atom was also dropped on any of the usual sites that those lacked in r²SCAN+rVV10 itself. The path is the lowest over all those hops, which may be joined through copies by symmetry. Hops that looked far lower than the highest weren't climbed. No path was tried on which the atom stays behind in place of one of the sheet's, so a lower route may exist.", "lab_check": "The barriers are unchecked, as we found no measured one for a metal's passage through a known opening. Against related measurements, mostly on supported sheets or bulk crystals, r²SCAN+rVV10 missed two of our marks. Taking a top under the free atom's energy plus 0.3 eV as passable, it gave 4 of 5 reported outcomes (3 of them inferred with DFT's help), but not the only one that was blocked, Au at bilayer silica. For K on graphene it gave a binding 46% (0.46 eV) stronger, and a height just over 7% lower, than those on graphite, against marks of 25% and 7%. It met our marks on 6 bond lengths in graphene's holes (1.2% off on average; 4 are EXAFS fits of N-doped carbon powders) and on adatoms' sites and magnetism (5 of 6 right, but not Co's site).", "known_errors": "The search can miss a lower path or minimum. A second one, with other random starts and twice the effort, moved 5 of 58 random cases' barriers by over 0.1 eV: one down by 0.4 eV (53%), and four up by 8 to 14%. Another learned potential led DFT to a barrier over 0.1 eV lower in 2 of 27 (by 4 to 5%), and to such a deeper minimum in 1 of 28 (by 7% of its binding). Cells about twice as large moved 10 barriers by 0.05 eV on average (1.5% of their mean, but 45% of the smallest), and their binding energies by up to 7%, though the cases that depend most on the k-mesh weren't among them. In 4 cases VASP, on the same structures, differed by up to 0.02 eV in the barrier (at most 8%) and up to 0.13 eV in the binding energy (29% of that one).", "definitions": "A minimum counts if the guest has pulled none of the sheet's atoms from its place, or else only where no other was found. A landing is the lowest such one that an atom dropped from that side relaxed into, which can lie within the sheet, or at which the proposed paths stopped at over 2.9 Å from the middle on that side, if the way from there has the same top. A barrier is the path's top over that landing, so it leaves out the energy to get away again afterwards. The binding energy is the free atom's and the empty sheet's, less that of the deepest minimum that counts, which needn't lie on the path. A height is over the sheet's middle plane, as that lies about the atom. The solid metal is fcc Au. An atom is out of its place if it has lost over half of its bonds or, except at a landing, if the guest has taken its site. Such exchanges weren't searched for, and can lie much deeper.", "doubts": ["Some of these results are doubtful; see the notes after them."], "empty_sheet": {"cell": "Ga32Se32", "unstrained_lattice_constant_A": 3.751, "faces_are_alike": true, "widest_straight_channel_radius_to_the_nuclei_A": 2.17, "cell_moment_muB": {"r²SCAN+rVV10": 0.0, "HSE06+rVV10": 0.0, "rev-vdW-DF2": 0.0, "RPBE": 0.0}, "highest_filled_and_lowest_empty_level_from_the_upper_vacuum_eV": {"r²SCAN+rVV10": [-6.15, -3.47], "HSE06+rVV10": [-6.45, -3.37]}}, "free_atom_moment_muB": {"r²SCAN+rVV10": 1.0, "HSE06+rVV10": 1.0, "rev-vdW-DF2": 1.0, "RPBE": 1.0}, "outcome": "A trap lies on the path, out of which the atom has to climb about 1.4 eV in r²SCAN+rVV10, more than the barrier from above.", "energies": {"barrier_from_above_eV": {"r²SCAN+rVV10": 0.86, "HSE06+rVV10": 0.9, "rev-vdW-DF2": 0.92, "RPBE": 1.1}, "binding_energy_eV": {"r²SCAN+rVV10": 1.6, "HSE06+rVV10": 1.37, "rev-vdW-DF2": 1.45, "RPBE": 0.82}, "top_over_the_free_atom_eV": {"r²SCAN+rVV10": -0.06, "HSE06+rVV10": 0.12, "rev-vdW-DF2": 0.04, "RPBE": 0.85}, "top_over_the_deepest_minimum_eV": {"r²SCAN+rVV10": 1.54, "HSE06+rVV10": 1.49, "rev-vdW-DF2": 1.49, "RPBE": 1.67}, "deepest_minimum_over_the_solid_metal_eV": {"r²SCAN+rVV10": 2.22}, "top_over_the_solid_metal_eV": {"r²SCAN+rVV10": 3.76}}, "agreement": {"barrier_from_above": "The 4 functionals span 0.24 eV (28% of r²SCAN+rVV10's value), and agree on the sign.", "binding_energy": "The 4 functionals span 0.78 eV (49% of r²SCAN+rVV10's value), and agree on the sign.", "top_over_the_free_atom": "The 4 functionals span 0.91 eV, and differ in sign."}, "landing_from_above": {"height_A": 4.25, "nearest_neighbours_A": {"Se": [2.84, 2.85, 2.86]}, "guest_hirshfeld_moment_muB": 0.56, "guest_bader_charge_e": -0.09, "largest_move_of_a_sheet_atom_A": 0.02, "cell_moment_muB": {"r²SCAN+rVV10": 1.0, "HSE06+rVV10": 1.0, "rev-vdW-DF2": 1.0, "RPBE": 1.0}, "highest_filled_and_lowest_empty_level_from_the_upper_vacuum_eV": {"r²SCAN+rVV10": [-5.07, -4.48], "HSE06+rVV10": [-5.07, -4.22]}}, "deepest_minimum": {"height_A": 0.0, "nearest_neighbours_A": {"Ga": [2.52, 2.52, 2.52, 2.52, 2.52, 2.52]}, "guest_hirshfeld_moment_muB": 0.09, "guest_bader_charge_e": -1.09, "sheet_bonds_opened": ["Ga–Ga from 2.43 to 3.34 Å", "Ga–Ga from 2.43 to 3.35 Å", "Ga–Ga from 2.43 to 3.34 Å"], "largest_move_of_a_sheet_atom_A": 1.01, "cell_moment_muB": {"r²SCAN+rVV10": 1.0, "HSE06+rVV10": 1.0, "rev-vdW-DF2": 1.0, "RPBE": 1.0}, "highest_filled_and_lowest_empty_level_from_the_upper_vacuum_eV": {"r²SCAN+rVV10": [-5.15, -4.67], "HSE06+rVV10": [-5.36, -4.54]}}, "top_of_the_path": {"height_A": 3.38, "nearest_neighbours_A": {"Se": [2.45, 2.71], "Ga": [2.48]}, "guest_hirshfeld_moment_muB": 0.29, "guest_bader_charge_e": -0.17, "sheet_bonds_opened": ["Ga–Se from 2.46 to 3.60 Å"], "largest_move_of_a_sheet_atom_A": 1.0, "cell_moment_muB": {"r²SCAN+rVV10": 1.0, "HSE06+rVV10": 1.0, "rev-vdW-DF2": 1.0, "RPBE": 1.0}, "highest_filled_and_lowest_empty_level_from_the_upper_vacuum_eV": {"r²SCAN+rVV10": [-4.4, -3.91], "HSE06+rVV10": [-4.51, -3.75]}, "energy_of_bending_the_sheet_alone_eV": 1.81}, "path": {"about": "From above to below, in r²SCAN+rVV10, without the finer mesh. Energies count from the landing from above, and the images' include the smearing's entropy.", "steps": [{"minimum_eV": 0.0, "height_A": 4.25, "nearest_neighbours_A": {"Se": [2.84, 2.85, 2.86]}}, {"hop": "climbed", "top_eV": 0.71, "images_height_A": [4.25, 3.38, 2.0, 0.58, 1.75], "images_eV": [0.0, 0.71, 0.34, -0.2, 0.59], "images_cell_moment_muB": [1.0, 1.0, 1.0, 1.0, 1.0], "its_dips_relaxed": [{"minimum_eV": -0.46, "height_A": 0.51, "nearest_neighbours_A": {"Ga": [2.4, 2.41], "Se": [2.54]}}]}, {"minimum_eV": 0.59, "height_A": 1.75, "nearest_neighbours_A": {"Ga": [2.46, 2.46, 2.54], "Se": [2.57, 2.57]}}, {"hop": "climbed", "top_eV": 0.65, "images_height_A": [1.75, 1.36, 0.39, 0.0, -0.0], "images_eV": [0.59, 0.65, -0.35, -0.64, -0.23], "images_cell_moment_muB": [1.0, 1.0, 1.0, 1.0, 1.0], "its_dips_relaxed": [{"minimum_eV": -0.73, "height_A": -0.0, "nearest_neighbours_A": {"Ga": [2.52, 2.52, 2.52, 2.52, 2.52, 2.52]}}]}, {"minimum_eV": -0.23, "height_A": -0.0, "nearest_neighbours_A": {"Ga": [2.56, 2.56, 2.56, 2.56, 2.56, 2.56]}}, {"hop": "a copy of another by symmetry", "top_eV": 0.65, "images_height_A": [0.0, -0.0, -0.39, -1.36, -1.75], "images_eV": [-0.23, -0.64, -0.35, 0.65, 0.59], "images_cell_moment_muB": [1.0, 1.0, 1.0, 1.0, 1.0], "its_dips_relaxed": [{"minimum_eV": -0.73, "height_A": 0.0, "nearest_neighbours_A": {"Ga": [2.52, 2.52, 2.52, 2.52, 2.52, 2.52]}}]}, {"minimum_eV": 0.59, "height_A": -1.75, "nearest_neighbours_A": {"Ga": [2.46, 2.46, 2.54], "Se": [2.57, 2.57]}}, {"hop": "a copy of another by symmetry", "top_eV": 0.71, "images_height_A": [-1.75, -0.58, -2.0, -3.38, -4.25], "images_eV": [0.59, -0.2, 0.34, 0.71, 0.0], "images_cell_moment_muB": [1.0, 1.0, 1.0, 1.0, 1.0], "its_dips_relaxed": [{"minimum_eV": -0.46, "height_A": -0.51, "nearest_neighbours_A": {"Ga": [2.4, 2.41], "Se": [2.54]}}]}, {"minimum_eV": 0.0, "height_A": -4.25, "nearest_neighbours_A": {"Se": [2.84, 2.85, 2.86]}}], "higher_paths_tops_eV": [0.74]}, "structures": {"about": "Cartesian positions in Å, from r²SCAN+rVV10, of the guest and of 24 of the sheet's atoms about its way.", "cell": [[15.003, 0.0, 0.0], [-7.501, 12.993, 0.0], [0.0, 0.0, 19.0]], "empty": ["Ga 0.00 2.17 1.22", "Ga 0.00 2.17 -1.22", "Se 1.88 1.08 2.37", "Se 1.88 1.08 -2.37", "Se 0.00 4.33 2.37", "Se 0.00 4.33 -2.37", "Ga 1.88 -1.08 1.22", "Ga 1.88 -1.08 -1.22", "Se 3.75 -2.17 2.37", "Se 3.75 -2.17 -2.37", "Ga 3.75 2.17 1.22", "Ga 3.75 2.17 -1.22", "Se -3.75 -2.17 2.37", "Se -3.75 -2.17 -2.37", "Ga -3.75 2.17 1.22", "Ga -3.75 2.17 -1.22", "Se -1.88 1.08 2.37", "Se -1.88 1.08 -2.37", "Ga 0.00 -4.33 1.22", "Ga 0.00 -4.33 -1.22", "Ga -1.88 -1.08 1.22", "Ga -1.88 -1.08 -1.22", "Se 0.00 -2.17 2.37", "Se 0.00 -2.17 -2.37"], "landing_from_above": ["Au -0.01 0.01 4.25", "Ga 0.00 2.18 1.22", "Ga 0.00 2.17 -1.22", "Se 1.86 1.07 2.39", "Se 1.88 1.09 -2.36", "Se 0.00 4.33 2.38", "Se 0.00 4.33 -2.37", "Ga 1.88 -1.09 1.21", "Ga 1.88 -1.09 -1.22", "Se 3.75 -2.17 2.37", "Se 3.75 -2.17 -2.38", "Ga 3.76 2.17 1.22", "Ga 3.76 2.17 -1.21", "Se -3.75 -2.16 2.38", "Se -3.75 -2.17 -2.37", "Ga -3.77 2.17 1.21", "Ga -3.76 2.17 -1.23", "Se -1.86 1.08 2.39", "Se -1.88 1.08 -2.37", "Ga 0.00 -4.35 1.22", "Ga 0.00 -4.34 -1.22", "Ga -1.88 -1.09 1.22", "Ga -1.88 -1.08 -1.22", "Se 0.00 -2.15 2.38", "Se 0.00 -2.17 -2.37"], "deepest_minimum": ["Au 0.00 -2.17 0.00", "Ga 0.00 2.14 1.22", "Ga 0.00 2.14 -1.22", "Se 1.87 1.10 2.42", "Se 1.87 1.10 -2.42", "Se 0.00 4.32 2.37", "Se 0.00 4.32 -2.37", "Ga 1.63 -1.22 1.67", "Ga 1.63 -1.22 -1.67", "Se 3.76 -2.18 2.42", "Se 3.76 -2.18 -2.42", "Ga 3.75 2.14 1.21", "Ga 3.75 2.14 -1.21", "Se -3.76 -2.18 2.42", "Se -3.76 -2.18 -2.42", "Ga -3.75 2.14 1.21", "Ga -3.75 2.14 -1.21", "Se -1.87 1.10 2.42", "Se -1.87 1.10 -2.42", "Ga 0.00 -4.05 1.67", "Ga 0.00 -4.05 -1.67", "Ga -1.63 -1.22 1.67", "Ga -1.63 -1.22 -1.67", "Se 0.00 -2.17 3.38", "Se 0.00 -2.16 -3.38"], "top_of_the_path": ["Au -0.30 1.18 3.48", "Ga 0.20 2.24 1.29", "Ga -0.01 2.14 -1.15", "Se 2.14 1.12 2.31", "Se 1.88 1.10 -2.31", "Se 0.05 4.41 2.37", "Se 0.00 4.29 -2.32", "Ga 1.91 -1.08 1.22", "Ga 1.89 -1.08 -1.20", "Se 3.77 -2.17 2.37", "Se 3.74 -2.16 -2.39", "Ga 3.96 2.22 1.09", "Ga 3.84 2.21 -1.32", "Se -3.86 -2.32 2.36", "Se -3.73 -2.15 -2.32", "Ga -3.80 2.15 1.31", "Ga -3.74 2.17 -1.13", "Se -2.64 0.72 2.91", "Se -1.87 1.08 -2.29", "Ga 0.00 -4.29 1.23", "Ga 0.00 -4.31 -1.20", "Ga -2.00 -1.08 1.38", "Ga -1.90 -1.06 -1.08", "Se 0.00 -2.11 2.41", "Se -0.04 -2.11 -2.29"]}, "notes_on_the_results": {"doubts": ["The finer k-mesh moved r²SCAN+rVV10's barrier from 0.71 to 0.86 eV, so it probably depends on the cell's size too."]}, "run_times": ["relaxation with r²SCAN+rVV10 in our DFT code (4 atoms): 10 s on 8 vCPUs (AMD EPYC).", "starting structures, relaxed by the learned potential PET-MAD-S 1.6 (64 atoms): 26 s on 4 vCPUs (AMD EPYC).", "r²SCAN+rVV10 relaxations in our DFT code, with searches for lower electronic states, 17 runs (64 to 65 atoms): 45 to 313 s each on 16 vCPUs (AMD EPYC, Intel Xeon).", "a search for resting places and paths, by the learned potential PET-MAD-S 1.6 (65 atoms): 988 s on 8 vCPUs (AMD EPYC).", "r²SCAN+rVV10 climbing elastic band in our DFT code, with a search for lower electronic states at its top, 8 runs (65 atoms): 782 to 1,476 s each on 16 vCPUs (AMD EPYC, Intel Xeon).", "single points in our DFT code, with searches for lower electronic states, by r²SCAN+rVV10, rev-vdW-DF2, RPBE, 5 runs (1 to 65 atoms): 32 to 545 s each on 16 vCPUs (AMD EPYC).", "HSE06+rVV10 single point in our DFT code, started from r²SCAN+rVV10's, with searches for lower electronic states, 5 runs (1 to 65 atoms): 14 to 34 s each on one H200.", "single points in our DFT code, with searches for lower electronic states, by r²SCAN+rVV10 (64 atoms): 99 s on 16 vCPUs (Intel Xeon).", "r²SCAN+rVV10 relaxation of the solid metal in our DFT code (1 atoms): 7 s on 8 vCPUs (AMD EPYC)."]}